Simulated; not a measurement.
{"formula": "ZrTa3Ni2", "space_group": "Fmm2", "property": "optical response and colour of a metal", "method": {"name": "r²SCAN", "program": "dft", "known_error": "In our tests on 21 metals, its reflectance near 633 nm missed the measured one by 4 percentage points in the median, but by 19 to 28 in copper, TiN and AuAl₂, and in an earlier test by 38 in VN."}, "notes": ["The spectrum is that of independent particles, without local fields or spin–orbit coupling. The free electrons' damping isn't calculated, but taken as 0.1 eV. The transitions between bands are smeared by 0.1 eV, and their lifetimes, which would smooth peaks and dips, are left out.", "A reflectance is a flat surface's at normal incidence, and the colour is that of its mirror reflection in daylight. They and ε are means over polarisations. The film is free-standing and has that mean ε, and the sunlight is AM1.5G. The sphere is far smaller than the wavelength, and a value for a range is a mean over photon energy.", "The lowest plasmon is taken as the first energy at which ε₁ rises through zero with an ε₂ under 2, or under 5 if that zero is sharp. The strongest peak of energy loss can lie far higher. Over 8 eV ε₁ often grazes zero, so the plasmon can be many eV wide, and another zero could have counted. Its energy hasn't been tested against measurement."], "values": {"unscreened_plasma_energy_of_free_electrons_eV": 3.54, "least_unscreened_plasma_energy_over_polarisations_eV": 3.14, "polarisation_of_plasmon_and_onset": "along b", "lowest_plasmon_eV": 19.13, "interband_onset_eV": null, "reflectance_percent": {"450 nm": 53, "550 nm": 61, "633 nm": 62, "650 nm": 62}, "permittivity_at_633_nm": {"ε1": -6.1, "ε2": 27}, "interband_ε2": {"0.5 eV": 89, "0.75 eV": 72, "1 eV": 54, "1.25 eV": 45, "1.5 eV": 36, "2 eV": 26, "3 eV": 17, "5 eV": 11}, "plasmonic_quality_−ε1/ε2_at_633_nm": 0.23, "colour_CIELAB": {"L*": 82, "a*": 0, "b*": 7, "C*": 7}, "sunlight_absorbed_by_an_opaque_piece_percent": 36, "daylight_through_a_10_nm_film_percent": 20, "width_of_hyperbolic_range_eV": 0.0, "absorption_of_a_small_sphere_in_water_um2_per_um3": {"400 to 700 nm": 14, "700 to 1350 nm": 3.7}, "mean_interband_ε2_from_800_to_2500_nm": 57}, "structure": {"cell": {"a": 4.913, "b": 8.898, "c": 8.802}, "sites": [["Zr", "4a", 0, 0, 0], ["Ta", "4a", 0, 0, 0.3185], ["Ta", "8c", 0, 0.1599, 0.6588], ["Ni", "8b", 0.25, 0.25, 0.4069]], "relaxed_in": "r²SCAN", "starting_structure": "a calculated one from the Open Quantum Materials Database"}, "ground_state": {"method": "r²SCAN", "program": "dft", "energy_above_hull_meV_per_atom": 56, "magnetic_order": "none"}, "notes_on_the_results": {"notes": ["The free electrons' plasma energy is 3.54 eV (3.6 along a, 3.8 along b and 3.1 along c). The plasmon is given for light polarised along b, where the crystal conducts best. That polarisation's ε₁ first rises through zero at 2.64 eV, but with an ε₂ of 15 that is too damped to count as a plasmon. The lowest zero that is sharp, or has little loss, is the plasmon at 19.13 eV.", "For light polarised along b, the ε₂ of the transitions between bands is already over 1 at 0.3 eV, the lowest energy that is looked at, so no onset is given. A clear window, in which it stays under 1 just above the plasmon, is looked for only where the plasmon lies under 5 eV.", "At 633 nm, depending on the polarisation, it reflects 67% along a, 60% along b and 61% along c, a contrast of 7 points.", "The absorption of a small sphere of it in water has no strong, clear peak between 0.5 and 5 eV, but rises to 48 μm² per μm³ by 5 eV. The sphere's plasmon needs ε₁ near −3.5 and a small ε₂.", "From 4.34 eV to 4.85 eV, ε₁ is negative for one polarisation and positive for another, and that is the widest of several such stretches. But to count as hyperbolic it has to be larger in size than ε₂ in both, and no such range is 0.05 eV wide. Within that stretch it comes nearest at 4.55 eV, where ε is −1.1 + 13i along a, 0.90 + 10i along b and −0.36 + 10i along c."]}, "run_times": {"this_property": ["r²SCAN single point with independent-particle optics (6 atoms, 640 k-points, 320-point k-mesh for the optics, 105 bands, k·p interpolation between the k-points): 82 s on 4 vCPUs (AMD EPYC)."]}}